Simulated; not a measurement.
{"formula": "NaCuMg2F8", "space_group": "Cmmm", "property": "band gap", "method": {"name": "HSE06, without phonons or spin–orbit coupling", "program": "dft", "known_error": "In our tests on 44 magnetic insulators of 3d metals, HSE06 missed the measured gap, mostly an edge of absorption, by 0.7 eV on average, and was usually too wide."}, "notes": ["Whether the gap is direct is judged in the zone of the magnetic cell, which is twice as large as the crystal's primitive cell and folds its bands.", "Excitations within a partly filled d shell can absorb light far below this gap.", "The remaining notes are on the crystal's structure and ground state.", "r²SCAN can choose the wrong magnetic order, or give one to a crystal that really has none."], "structure": {"cell": {"a": 6.564, "b": 6.632, "c": 6.262}, "sites": [["Na", "2a", 0, 0, 0], ["Cu", "2d", 0, 0, 0.5], ["Mg", "4l", 0, 0.5, 0.2459], ["F", "4i", 0, 0.3184, 0], ["F", "4j", 0, 0.2932, 0.5], ["F", "8o", 0.2004, 0, 0.2861]], "relaxed_in": "r²SCAN", "starting_structure": "a calculated one from the Alexandria database"}, "values": {"band_gap_eV": 3.38, "gap_type": "indirect", "least_direct_gap_eV": 3.43}, "ground_state": {"method": "r²SCAN", "program": "dft", "energy_above_hull_meV_per_atom": 37, "band_gap_eV": 1.68, "magnetic_order": "antiferromagnetic"}, "run_times": {"this_property": ["HSE06 single point with band energies (24 atoms, 30 k-points, bands at 6 k-points, spin-polarised): 74 s on 16 vCPUs (Intel Xeon)."]}}